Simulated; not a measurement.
{"formula": "LaPd9Zn3", "space_group": "C2/m", "property": "Bader charges", "method": {"name": "r²SCAN, with Bader's analysis of the density", "program": "our DFT code", "known_error": "In our tests on over 100 crystals, our DFT code's and VASP's mean charges of an element differed by 0.01 e in the median, and by about 0.3 e at most, in perchlorates, where our DFT code's match a calculation with all the electrons."}, "notes": ["Sites are numbered by element in the order of the structure's list, and are given only where an element's atoms differ by 0.05 e or more.", "A Bader charge is not an oxidation state: in a salt it's usually smaller, and in an alloy it also counts how the atoms share the space.", "Our own script averages the atoms' charges, and gives any maximum of the density on a bond between two like atoms of a non-metal or metalloid to those atoms.", "Electrons between the atoms, as in an electride, count as an atom's unless the density has a maximum there."], "values": {"mean_charges_e": {"La": 1.67, "Pd": -0.32, "Zn": 0.41}, "charges_of_unlike_sites_e": {"Pd1": -0.32, "Pd2": -0.38, "Pd3": -0.26}, "mean_basin_volumes_Å3": {"La": 19.9, "Pd": 17.1, "Zn": 11.5}}, "structure": {"cell": {"a": 5.198, "b": 12.827, "c": 6.643, "beta": 110.12}, "sites": [["La", "2a", 0, 0, 0], ["Pd", "2c", 0, 0, 0.5], ["Pd", "8j", 0.1012, 0.387, 0.2207], ["Pd", "8j", 0.155, 0.1773, 0.3396], ["Zn", "2d", 0, 0.5, 0.5], ["Zn", "4e", 0.25, 0.25, 0]], "relaxed_in": "r²SCAN", "starting_structure": "a calculated one from the Alexandria database"}, "ground_state": {"method": "r²SCAN", "program": "our DFT code", "energy_above_hull_meV_per_atom": 42, "magnetic_order": "none"}, "run_times": {"this_property": ["Our DFT code, r²SCAN single point with Bader charges (13 atoms, 450 k-points): 27 s on 16 vCPUs (AMD EPYC)."]}}